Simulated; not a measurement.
{"formula": "AgIrTe4", "space_group": "P2/m", "property": "electric field gradients and quadrupole couplings", "method": {"name": "r²SCAN+rVV10", "program": "dft", "known_error": "These runs use's own PAW data, which differ from the ground state's."}, "notes": ["The gradients are for atoms at rest. Vzz is the tensor's principal value of largest size. A coupling is the size of eQVzz/h, for the isotope's tabulated quadrupole moment Q (Stone, IAEA, INDC(NDS)-0833, 2021). A site's number counts its element's sites in the structure's order.", "Spin–orbit coupling is left out, which can move the gradients at and beside Ir and Te. In our tests it moved some heavy elements' by next to nothing, and Bi's in Bi₂Se₃ by over half."], "caution": "Some of these results are doubtful; see the notes after them.", "structure": {"cell": {"a": 5.256, "b": 4.063, "c": 7.424, "beta": 91.71}, "sites": [["Ag", "1a", 0, 0, 0], ["Ir", "1f", 0, 0.5, 0.5], ["Te", "2m", 0.2794, 0, 0.3806], ["Te", "2n", 0.2357, 0.5, 0.8207]], "relaxed_in": "r²SCAN+rVV10", "starting_structure": "a calculated one from the Alexandria database"}, "values": {"sites": {"Ag": {"Vzz_1e21_V_per_m2": 9.23, "asymmetry": 0.2}, "Ir": {"Vzz_1e21_V_per_m2": 7.94, "asymmetry": 0.13, "Vzz_axis": "at 73° to its shortest bond (to Te)", "isotope": "191Ir", "quadrupole_coupling_size_MHz": 157, "highest_NQR_line_MHz": 78.6}, "Te1": {"Vzz_1e21_V_per_m2": 37.2, "asymmetry": 0.37}, "Te2": {"Vzz_1e21_V_per_m2": 15.0, "asymmetry": 0.36}}}, "ground_state": {"method": "r²SCAN+rVV10", "program": "dft", "energy_above_hull_meV_per_atom": 29, "magnetic_order": "none"}, "notes_on_the_results": {"notes": ["By Löwdin's projections in the DFT code, Ir's d orbitals hold 8.11 electrons, and dxy + dx²−y² − (dxz + dyz)/2 − dz² is −0.02, with z along the axis of Vzz. These counts move charge from anions to cations, so they compare only between sites with like neighbours, and to about 0.03 electron. A positive imbalance makes Vzz more positive, but uneven p orbitals, which aren't counted, often outweigh it.", "The gradient at Ir is less sure than the known error says.", "At Ag, Te1 and Te2, a coarser mesh of k-points may change the gradient by up to a quarter, or by 0.04 × 10²¹ V/m² where it is small."]}, "run_times": {"this_property": ["r²SCAN+rVV10 single point with electric field gradients (6 atoms, 2,464 k-points): 24 s on 16 vCPUs (Intel Xeon).", "r²SCAN+rVV10 single point with electric field gradients on a coarser k-mesh as a check (6 atoms, 1,188 k-points): 1.7 min on 4 vCPUs (Intel Xeon).", "r²SCAN+rVV10 single point (6 atoms, 560 k-points): 13 s on 16 vCPUs (AMD EPYC).", "Together these used 17 vCPU-minutes."]}}